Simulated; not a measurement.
{"formula": "PbVO2(SeO3)F", "space_group": "Pbca", "property": "refractive index and optical absorption", "method": {"name": "r²SCAN by independent particles, moved to HSE06's gap, without excitons, local fields, phonons or spin–orbit coupling", "program": "dft", "known_error": "In our tests on 54 crystals with direct gaps over 1.2 eV, it missed the refractive index measured below the gap by 3% on average, while Abbe numbers were about a quarter too high, and absorption near the edge was often only half the measured."}, "notes": ["If p, d or f levels of Pb form a band edge, spin–orbit coupling mixes them, which can brighten a weak or forbidden transition, though not one that parity forbids.", "The onsets share the error of HSE06's gap. In our tests on 35 oxides of early transition metals to which it gave over 4 eV, HSE06's gap was always wider than the measured one, mostly an edge of absorption, by 1.0 eV on average.", "In our tests on five halides of Tl or Pb, HSE06's gap with the coupling was 0.4 to 1.0 eV narrower than the measured one.", "The remaining notes are on the crystal's structure and ground state.", "In our tests on thirteen oxides of pentavalent V, the gap in r²SCAN was from 13% narrower than the measured one to 30% wider, and more often wider."], "values": {"refractive_index_at_long_wavelengths": 2.07, "electronic_permittivity": 4.29, "refractive_index_at_589_nm": 2.14, "refractive_index_at_589_nm_by_polarisation": {"along a": 2.09, "along b": 2.26, "along c": 2.07}, "birefringence_at_long_wavelengths": 0.155, "birefringence_at_589_nm": 0.181, "abbe_number": 21, "onset_of_direct_absorption_at_1_per_μm_eV": 4.09, "onset_above_band_gap_eV": 0.04, "onset_of_direct_absorption_at_10_per_μm_eV": 4.23, "direct_absorption_at_589_nm_per_μm": 0, "efficiency_of_an_ideal_solar_cell_0.5_μm_thick_by_direct_absorption_percent": 0.0}, "structure": {"cell": {"a": 8.159, "b": 12.974, "c": 9.848}, "sites": [["Pb", "8c", 0.1463, 0.1744, 0.2387], ["V", "8c", 0.0821, 0.5969, 0.9492], ["Se", "8c", 0.1733, 0.5884, 0.5517], ["O", "8c", 0.0463, 0.016, 0.3732], ["O", "8c", 0.1323, 0.6074, 0.3873], ["O", "8c", 0.139, 0.1515, 0.5669], ["O", "8c", 0.1766, 0.6676, 0.8386], ["O", "8c", 0.2313, 0.0409, 0.055], ["F", "8c", 0.0974, 0.7011, 0.0999]], "relaxed_in": "r²SCAN", "starting_structure": "a measured one from the Crystallography Open Database"}, "ground_state": {"method": "r²SCAN", "program": "dft", "energy_above_hull_meV_per_atom": 0, "magnetic_order": "none"}, "notes_on_the_results": {"notes": ["Every transition is moved up by 1.04 eV, which makes the least direct gap 4.05 eV, as in HSE06. That is also its band gap.", "The transition across r²SCAN's least direct gap, at Γ, is weak: its Kane energy 2|p|²/m is 0.10 eV, as a mean over polarisations (0.29 along a, 0.00 along b and 0.00 along c). The first transition at that point whose mean Kane energy is 1 eV or more lies 0.64 eV higher.", "The polarisations' onsets lie close together: their spread, from where one reaches 1 per μm to where all do, is 0.06 eV.", "Up to 11 eV, the mean ε₂, smoothed by 0.1 eV, has peaks of 4.0 at 5.1 eV, 3.6 at 5.6 eV and 5.4 at 8.0 eV."]}, "run_times": {"this_property": ["HSE06 single point with band energies (72 atoms, 4 k-points, bands at 7 k-points): 77 s on 32 vCPUs (AMD EPYC).", "r²SCAN single point with independent-particle optics, 2 runs (72 atoms, 24 k-points): 95 s (1 k-point for the optics, 153 empty bands) and 42 min (259 empty bands, k·p interpolation between the k-points) on 16 vCPUs (Intel Xeon).", "Together these used 12 vCPU-hours."]}}